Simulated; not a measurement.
{"formula": "La2Cu2Ag3", "space_group": "C2/m", "property": "Bader charges", "method": {"name": "r²SCAN, with Bader's analysis of the density", "program": "our DFT code", "known_error": "In our tests on over 100 crystals, our DFT code's and VASP's mean charges of an element differed by 0.01 e in the median, and by about 0.3 e at most, in perchlorates, where our DFT code's match a calculation with all the electrons."}, "notes": ["Sites are numbered by element in the order of the structure's list, and are given only where an element's atoms differ by 0.05 e or more.", "A Bader charge is not an oxidation state: in a salt it's usually smaller, and in an alloy it also counts how the atoms share the space.", "Our own script averages the atoms' charges, and gives any maximum of the density on a bond between two like atoms of a non-metal or metalloid to those atoms.", "Electrons between the atoms, as in an electride, count as an atom's unless the density has a maximum there."], "structure": {"cell": {"a": 10.182, "b": 4.279, "c": 6.963, "beta": 100.57}, "sites": [["La", "4i", 0.3749, 0, 0.674], ["Cu", "4i", 0.0817, 0, 0.6559], ["Ag", "2a", 0, 0, 0], ["Ag", "4i", 0.3106, 0, 0.1348]], "relaxed_in": "r²SCAN", "starting_structure": "a calculated one from the Alexandria database"}, "values": {"mean_charges_e": {"La": 1.38, "Cu": -0.59, "Ag": -0.53}, "charges_of_unlike_sites_e": {"Ag1": -0.49, "Ag2": -0.55}, "mean_basin_volumes_Å3": {"La": 23.0, "Cu": 18.0, "Ag": 22.4}}, "ground_state": {"method": "r²SCAN", "program": "our DFT code", "energy_above_hull_meV_per_atom": 69, "magnetic_order": "none"}, "run_times": {"this_property": ["Our DFT code, r²SCAN single point with Bader charges (7 atoms, 576 k-points): 43 s on 4 vCPUs (AMD EPYC)."]}}